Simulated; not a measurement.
{"formula": "Sc6PtSb2", "space_group": "P-62m", "property": "electric field gradients and quadrupole couplings", "method": {"name": "r²SCAN", "program": "dft", "known_error": "These runs use the DFT code's usual PAW data, as the ground state did."}, "notes": ["The gradients are for atoms at rest. Vzz is the tensor's principal value of largest size. A coupling is the size of eQVzz/h, for the isotope's tabulated quadrupole moment Q (Stone, IAEA, INDC(NDS)-0833, 2021). A site's number counts its element's sites in the structure's order.", "Spin–orbit coupling is left out, which can move the gradients at and beside Pt and Sb. In our tests it moved some heavy elements' by next to nothing, and Bi's in Bi₂Se₃ by over half.", "We haven't compared a gradient at Pt with measurement, so the known error doesn't cover it.", "The gradients are those of the magnetic state, whose order, uneven filling of the orbitals or slight distortion can give a site a gradient or an asymmetry that the structure's symmetry forbids. Where it makes a site's atoms differ, the largest is given. An NQR line leaves out the hyperfine field of that order, which would split it.", "The remaining notes are on the crystal's structure and ground state.", "r²SCAN can give a metal moments that are too large, or that the real one lacks, and can choose the wrong order."], "caution": "Some of these results are doubtful; see the notes after them.", "structure": {"cell": {"a": 7.725, "c": 3.93}, "sites": [["Sc", "3f", 0.3978, 0, 0], ["Sc", "3g", 0.7573, 0, 0.5], ["Pt", "1a", 0, 0, 0], ["Sb", "2d", "1/3", "2/3", 0.5]], "relaxed_in": "r²SCAN", "starting_structure": "a calculated one from the Open Quantum Materials Database"}, "values": {"sites": {"Sc1": {"Vzz_1e21_V_per_m2": -2.07, "asymmetry": 0.47, "isotope": "45Sc", "quadrupole_coupling_size_MHz": 11.0, "highest_NQR_line_MHz": 2.3}, "Sc2": {"Vzz_1e21_V_per_m2": 2.18, "asymmetry": 0.28, "isotope": "45Sc", "quadrupole_coupling_size_MHz": 11.6, "highest_NQR_line_MHz": 2.46}, "Pt": {"Vzz_1e21_V_per_m2": 25.5, "asymmetry": 0.0, "Vzz_axis": "along c"}, "Sb": {"Vzz_1e21_V_per_m2": -0.53, "asymmetry": 0.0, "isotope": "121Sb", "quadrupole_coupling_size_MHz": 7.0, "highest_NQR_line_MHz": 2.1}}}, "ground_state": {"method": "r²SCAN", "program": "dft", "energy_above_hull_meV_per_atom": 20, "magnetic_order": "ferromagnetic"}, "notes_on_the_results": {"notes": ["By Löwdin's projections in the DFT code, Pt's d orbitals hold 8.93 electrons, and dxy + dx²−y² − (dxz + dyz)/2 − dz² is +0.04, with z along the axis of Vzz. These counts move charge from anions to cations, so they compare only between sites with like neighbours, and to about 0.03 electron. A positive imbalance makes Vzz more positive, but uneven p orbitals, which aren't counted, often outweigh it.", "The gradient at Pt is what is left of large parts that cancel.", "At Sc1, Sc2 and Sb, a coarser mesh of k-points may change the gradient by up to a quarter, or by 0.04 × 10²¹ V/m² where it is small."]}, "run_times": {"this_property": ["r²SCAN single point with electric field gradients (9 atoms, 2,541 k-points, spin-polarised): 2.2 min on 16 vCPUs (Intel Xeon).", "r²SCAN single point with electric field gradients on a coarser k-mesh as a check (9 atoms, 1,296 k-points, spin-polarised): 9.6 min on 4 vCPUs (Intel Xeon).", "r²SCAN single point (9 atoms, 624 k-points, spin-polarised): 2.2 min on 4 vCPUs (AMD EPYC).", "Together these used 82 vCPU-minutes."]}}